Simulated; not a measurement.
{"formula": "Sc3I7Cl", "space_group": "Cm", "property": "electric field gradients and quadrupole couplings", "method": {"name": "r²SCAN+rVV10", "program": "dft", "known_error": "In our tests on 74 crystals, none a known magnet or with a U, 83 quadrupole couplings lay typically 10% from the measured ones, but small ones can be far off, and in four salts with nearly degenerate d orbitals Fe's Mössbauer splittings were mostly 1.6 to 3 times too large."}, "notes": ["The gradients are for atoms at rest. Vzz is the tensor's principal value of largest size. A coupling is the size of eQVzz/h, for the isotope's tabulated quadrupole moment Q (Stone, IAEA, INDC(NDS)-0833, 2021). A site's number counts its element's sites in the structure's order.", "Spin–orbit coupling is left out, which can move the gradients at and beside I. In our tests it moved some heavy elements' by next to nothing, and Bi's in Bi₂Se₃ by over half.", "The gradients are those of the magnetic state, whose order, uneven filling of the orbitals or slight distortion can give a site a gradient or an asymmetry that the structure's symmetry forbids. Where it makes a site's atoms differ, the largest is given. An NQR line leaves out the hyperfine field of that order, which would split it.", "The remaining notes are on the crystal's structure and ground state.", "Without a U, r²SCAN+rVV10 can turn an insulating oxide or halide with moments into a metal.", "r²SCAN+rVV10 can give a metal moments that are too large, or that the real one lacks, and can choose the wrong order."], "caution": "The crystal's structure or ground state is in some doubt; see the notes after the results.", "values": {"sites": {"Sc1": {"Vzz_1e21_V_per_m2": 1.61, "asymmetry": 0.41, "isotope": "45Sc", "quadrupole_coupling_size_MHz": 8.57, "highest_NQR_line_MHz": 1.81}, "Sc2": {"Vzz_1e21_V_per_m2": 1.78, "asymmetry": 0.41, "isotope": "45Sc", "quadrupole_coupling_size_MHz": 9.48, "highest_NQR_line_MHz": 2.0}, "I1": {"Vzz_1e21_V_per_m2": -23.5, "asymmetry": 0.09, "isotope": "127I", "quadrupole_coupling_size_MHz": 391, "highest_NQR_line_MHz": 117}, "I2": {"Vzz_1e21_V_per_m2": -25.0, "asymmetry": 0.22, "isotope": "127I", "quadrupole_coupling_size_MHz": 416, "highest_NQR_line_MHz": 124}, "I3": {"Vzz_1e21_V_per_m2": -0.91, "asymmetry": 0.23, "isotope": "127I", "quadrupole_coupling_size_MHz": 15.2, "highest_NQR_line_MHz": 4.51}, "I4": {"Vzz_1e21_V_per_m2": -23.7, "asymmetry": 0.03, "isotope": "127I", "quadrupole_coupling_size_MHz": 395, "highest_NQR_line_MHz": 118}, "I5": {"Vzz_1e21_V_per_m2": -25.5, "asymmetry": 0.18, "isotope": "127I", "quadrupole_coupling_size_MHz": 424, "highest_NQR_line_MHz": 126}, "Cl": {"Vzz_1e21_V_per_m2": -2.46, "asymmetry": 0.01, "Vzz_axis": "at 59° to its shortest bond (to Sc)", "isotope": "35Cl", "quadrupole_coupling_size_MHz": 4.86, "highest_NQR_line_MHz": 2.43}}}, "structure": {"cell": {"a": 14.014, "b": 8.083, "c": 9.772, "beta": 135.81}, "sites": [["Sc", "2a", 0, 0, 0], ["Sc", "4b", 0.2427, 0.2442, 0.9973], ["I", "2a", 0.4524, 0, 0.2454], ["I", "2a", 0.54, 0, 0.7535], ["I", "2a", 0.9556, 0, 0.2533], ["I", "4b", 0.2047, 0.2506, 0.25], ["I", "4b", 0.2896, 0.2511, 0.7532], ["Cl", "2a", 0.0643, 0, 0.8041]], "relaxed_in": "r²SCAN+rVV10", "starting_structure": "a calculated one from the Alexandria database"}, "ground_state": {"method": "r²SCAN+rVV10", "program": "dft", "energy_above_hull_meV_per_atom": 29, "magnetic_order": "ferromagnetic", "kind_of_order_is_decided_in_this_method": false}, "notes_on_the_results": {"notes": ["By Löwdin's projections, Cl's p orbital along the axis of Vzz holds 1.85 electrons, and the two across it 1.81 each on average. These counts move charge from anions to cations, so they compare only between sites with like neighbours, and to about 0.03 electron. In our tests an imbalance of under 0.2 electron followed the gradient poorly.", "At Sc1, Sc2, I1, I2, I3, I4 and I5, a coarser mesh of k-points may change the gradient by up to a quarter, or by 0.04 × 10²¹ V/m² where it is small.", "The remaining notes are on the crystal's structure and ground state.", "The magnetic order is undecided, since the lowest states are too close to rank with confidence.", "The ground state's Fermi level lies about 0.3 eV above a gap of about 1.7 eV, with 1 electron between them for every 11 atoms."]}, "run_times": {"this_property": ["r²SCAN+rVV10 single point with electric field gradients, 2 runs (11 atoms, spin-polarised): 2.5 min (240 k-points) and 2.6 min (500 k-points) on 16 vCPUs.", "r²SCAN+rVV10 single point (11 atoms, 256 k-points, spin-polarised): 3.0 min on 16 vCPUs (Intel Xeon).", "Together these used 2.2 vCPU-hours."]}}